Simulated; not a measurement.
{"formula": "ZnTiO3", "space_group": "R3c", "property": "point defect", "of": {"defect": "N on O's site"}, "method": {"name": "HSE06 supercell at one k-point, with the atoms held where r²SCAN left them after a search in PBEsol, and corrected for its size", "program": "VASP 6.6.1, with our DFT code for the band gap and the permittivities, and pydefect 0.10.1 for the correction", "known_error": "Only two deep acceptors' levels were checked, which were 0.06 and 0.13 eV deeper than measured."}, "notes": ["Charges from +3 to −1 were calculated, in a supercell of 80 atoms whose images lie 10.2 Å apart. There, at one mean-value k-point, away from Γ, VASP relaxed 16 defect structures with PBEsol, and then, with r²SCAN, the best at each charge that the defect held. A relaxation stops, often at its first step in the second functional, once it is predicted to gain under 4 meV more in the first or 8 meV in the second, and that gain is counted. One that runs out of steps may have up to 50 meV left. The size correction (after Kumagai and Oba) uses a static permittivity of 28 to 37 by axis.", "In such a compound of Ti, HSE06's gap may be too wide as well as too narrow, and the levels' depths err with it.", "The remaining notes are on the crystal's structure and ground state.", "A real form can lie above another if it is made at high pressure or temperature. DFT can also misrank two forms, as r²SCAN puts rutile above anatase, and hcp Co above bcc.", "In a wide-gap oxide of Ti, V, Nb, Ta, Mo or W, the gap in r²SCAN is typically 0 to 15% below the measured edge of absorption, by our tests."], "caution": "Some of these results are doubtful; see the notes after them.", "structure": {"cell": {"a": 5.083, "c": 13.752}, "sites": [["Zn", "6a", 0, 0, 0], ["Ti", "6a", 0, 0, 0.2204], ["O", "18b", 0.0429, 0.3434, 0.2829]], "relaxed_in": "r²SCAN", "starting_structure": "a calculated one from the Materials Project"}, "values": {"host_band_gap_eV": 4.57, "stable_charges": null, "transition_levels": [{"charges": "+3/+2", "above_valence_band_eV": 1.5, "below_conduction_band_eV": 3.07}, {"charges": "+2/-1", "above_valence_band_eV": null, "below_conduction_band_eV": null}]}, "ground_state": {"method": "r²SCAN", "program": "our DFT code", "energy_above_hull_meV_per_atom": 35, "magnetic_order": "none"}, "notes_on_the_results": {"notes": ["VASP then ran HSE06 on five of the defect's structures and on the perfect cell, with the atoms held. Those are the states that were stable in r²SCAN or might become so, and the hybrid hasn't tested any other charge. The valence-band top is the perfect cell's highest level, moved by r²SCAN's step from its k-point to the true top, and the gap of 4.6 eV is HSE06's by our DFT code.", "The study in r²SCAN has these doubts. The closed shell at a charge of +1 came out unstable beside a stable open one, from whose structure it wasn't started. So a lower form or spin of it may have been missed, and its energy and levels aren't settled. The hybrid ran only on its structures, so a level beside a charge of +1 isn't settled here either.", "As the Fermi level rises through the gap, the defect's charge seems to go from +3 to +2, then −1. (+3/+2) lies 1.50 eV above the valence-band top and 3.07 eV below the conduction-band bottom. (+2/−1) isn't settled, and came out 1.61 eV above the valence-band top and 2.95 eV below the conduction-band bottom. It takes more than one electron at once (negative U), and there the charge +1 lies 0.46 eV higher and 0 lies 0.01 eV higher.", "Counting from the valence-band top, the study from r²SCAN's energies, in the same gap, has (+3/0) at 1.45 eV; (0/−1) at 1.67 eV. Not all of that study's levels are settled.", "At a charge of −1, it has 2 Ti at 1.84 to 1.98 Å and 2 Zn at 1.97 to 2.11 Å, where O had 2 Ti at 1.86 to 2.12 Å and 2 Zn at 2.01 to 2.24 Å. At a charge of +2, with one unpaired electron and 63% of the atoms' spin on one N, it has 1 O at 1.37 Å, 1 Ti at 2.07 Å and 1 Zn at 2.33 Å, where O had 2 Ti at 1.86 to 2.12 Å and 2 Zn at 2.01 to 2.24 Å (of which 1 Zn is now 2.90 Å away and 1 Ti is now 2.13 Å away), and lies 0.7 Å off the site. At a charge of +3, with two unpaired electrons and 80% of the atoms' spin on one N and one O, it has 1 O at 1.28 Å, 1 Ti at 2.20 Å and 1 Zn at 2.27 Å, where O had 2 Ti at 1.86 to 2.12 Å and 2 Zn at 2.01 to 2.24 Å (of which 1 Zn is now 3.46 Å away and 1 Ti is now 2.52 Å away), and lies 1.3 Å off the site, and one Zn atom has moved 0.9 Å away from the defect's site.", "At a charge of +3, HSE06 leaves a force of 1.1 eV/Å, net of any in the perfect cell, on an atom, so that state might gain up to some tenths of an eV by relaxing.", "No charge more positive than +3 was calculated, though it may reach one, so a level may be missing. Each charge's spin was chosen in PBEsol, at a k-point that splits degenerate levels, so a higher one may be the true one. Only the nearest neighbours are listed, so longer bonds may be left out.", "The remaining notes are on the crystal's structure and ground state.", "Another structure of this formula, one from the Materials Project in space group R-3, lies 26 meV per atom below the crystal."]}, "run_times": {"this_property": ["Our DFT code, r²SCAN single point (10 atoms, 108 k-points): 6 s on 4 vCPUs (Intel Xeon 6975P-C).", "Our DFT code, HSE06 single point with band energies (10 atoms, 4×4×4 k-mesh, bands at 2 k-points): 19 s on 16 vCPUs (AMD EPYC).", "Our DFT code, r²SCAN single point with band energies (10 atoms, 6×6×6 k-mesh, bands at 4 k-points): 11 s on 4 vCPUs (AMD EPYC).", "Our DFT code, r²SCAN DFPT Γ-point phonons, permittivity and Born charges with their ground state (10 atoms, 108 k-points, further k-points of its own for the field's response): 24 s on 4 vCPUs (AMD EPYC 9R45).", "pydefect, finite-size charge corrections, 21 runs: 1 to 3 s each on 4 vCPUs, summing to 46 s.", "Its runs, timed or not, include those on the perfect crystal, and the semilocal search for the defect's structures."]}}